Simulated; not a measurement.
{"formula": "Mg3BiN", "space_group": "C2/m", "property": "orbital make-up of the electronic states", "method": {"name": "r²SCAN, with Löwdin's projections of the states", "program": "our DFT code", "known_error": "In our tests on 61 crystals, our DFT code and VASP agreed within 0.05 eV on a centre and 1 point on a share nine times in ten, but another choice of orbitals often changes a share by 10 to 60% of itself, and typically moves a centre by 0.1 eV, or by 0.3 for an early metal's d and 0.7 for a metal's p."}, "notes": ["Our DFT code projects the states on free atoms' orbitals, made orthogonal by Löwdin's method, and our own script averages over energy, so counts and shares are approximate.", "A shell's centre is the mean energy of the middle 80% of its filled states, over all its element's atoms, and its marks are the means around their 10% and 90% points. Its count includes its share of the bonds, so a formally empty shell has one too.", "What a shell has below the lowest energy that is counted, as in the 2s bands of N, O and F, is left out, so its count can be short.", "Energies are from the Fermi level, and states are counted down to −12 eV, or −17 for Bi 6s. A shell may have gaps between its marks, so its centre is a mean and needn't be a level. Weight in a distant band can pull a mark far out, and the centre too.", "Densities of states are of both spins, and are converged to about 5%, except beside narrow peaks and in dips. Those at the Fermi level are averaged over about 0.1 eV, so beside a steep edge they take in its tail.", "These states are calculated without spin–orbit coupling, which would split Bi 6p."], "caution": "Some of these results are doubtful; see the notes after them.", "structure": {"cell": {"a": 21.353, "b": 3.319, "c": 5.504, "beta": 95.66}, "sites": [["Mg", "4i", 0.0476, 0, 0.3494], ["Mg", "4i", 0.1922, 0, 0.7421], ["Mg", "4i", 0.4519, 0, 0.1454], ["Bi", "4i", 0.3318, 0, 0.7682], ["N", "2a", 0, 0, 0], ["N", "2d", 0, 0.5, 0.5]], "relaxed_in": "r²SCAN", "starting_structure": "a calculated one from the Alexandria database"}, "values": {"filled_shells": {"Bi 6s": {"electrons_per_atom": 1.9, "centre_eV": -11.42, "lower_mark_eV": -12.4, "upper_mark_eV": -7.2}, "Bi 6p": {"electrons_per_atom": 4.3, "centre_eV": -3.09, "lower_mark_eV": -5.2, "upper_mark_eV": -1.2}, "N 2p": {"electrons_per_atom": 5.1, "centre_eV": -3.29, "lower_mark_eV": -5.2, "upper_mark_eV": -1.9}}, "states_at_the_fermi_level_per_eV_per_atom": 0.19, "mean_states_per_eV_per_atom_in_ranges_from_the_fermi_level": {"−1.5 to 0 eV": 0.17, "−0.3 to 0 eV": 0.17, "0 to 0.3 eV": 0.21, "0 to 1.5 eV": 0.25}, "shares_at_the_fermi_level_percent": {"Bi 6p": 27, "N 2p": 5, "Bi 6s": 2, "the rest": 65}, "states_at_the_fermi_level_per_eV_per_atom_of_its_element": {"Bi 6s": 0.022, "Bi 6p": 0.26, "N 2p": 0.05}}, "ground_state": {"method": "r²SCAN", "program": "our DFT code", "energy_above_hull_meV_per_atom": 129, "magnetic_order": "none"}, "notes_on_the_results": {"notes": ["Within 1.5 eV of the Fermi level the density of states, per eV and atom and averaged over about 0.1 eV, is highest (0.36) at the lower end of that range. Within 1.5 eV of the Fermi level it is lowest (0.10) at −0.75 eV.", "The rest of the states lies in shells that aren't named, such as most elements' outer s, or in no orbital, as between the atoms. At the Fermi level it is so large that the named shells are a poor description. Most metals' empty p shells aren't projected on, so their neighbours' counts and shares take in part of that weight.", "The remaining notes are on the crystal's structure and ground state.", "The crystal lies 129 meV per atom above another structure of this formula, one built by analogy with a form of Mg₃SbN, in space group Pm-3m."]}, "run_times": {"this_property": ["Our DFT code, r²SCAN single point with density of states (10 atoms, 847 k-points, 4,800-point k-mesh for the density of states): 36 s on 16 vCPUs (AMD EPYC)."]}}